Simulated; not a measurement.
{"formula": "SrZnSb2", "space_group": "I4/mmm", "property": "optical response and colour of a metal", "method": {"name": "r²SCAN+rVV10", "program": "dft", "known_error": "In our tests on 21 metals, its reflectance near 633 nm missed the measured one by 4 percentage points in the median, but by 19 to 28 in copper, TiN and AuAl₂, and in an earlier test by 38 in VN."}, "notes": ["The spectrum is that of independent particles, without local fields or spin–orbit coupling. The free electrons' damping isn't calculated, but taken as 0.1 eV. The transitions between bands are smeared by 0.1 eV, and their lifetimes, which would smooth peaks and dips, are left out.", "A reflectance is a flat surface's at normal incidence, and the colour is that of its mirror reflection in daylight. They and ε are means over polarisations. The film is free-standing and has that mean ε, and the sunlight is AM1.5G. The sphere is far smaller than the wavelength, and a value for a range is a mean over photon energy. The dip is the lowest clear local minimum from 390 to 750 nm, and its place is only rough.", "The lowest plasmon is taken as the first energy at which ε₁ rises through zero with an ε₂ under 2, or under 5 if that zero is sharp. The strongest peak of energy loss can lie far higher. Over 8 eV ε₁ often grazes zero, so the plasmon can be many eV wide, and another zero could have counted. Its energy hasn't been tested against measurement."], "structure": {"cell": {"a": 4.376, "c": 22.917}, "sites": [["Sr", "4e", 0, 0, 0.1151], ["Zn", "4d", 0, 0.5, 0.25], ["Sb", "4c", 0, 0.5, 0], ["Sb", "4e", 0, 0, 0.3223]], "relaxed_in": "r²SCAN+rVV10", "starting_structure": "a calculated one from the Alexandria database"}, "values": {"unscreened_plasma_energy_of_free_electrons_eV": 3.71, "least_unscreened_plasma_energy_over_polarisations_eV": 0.66, "polarisation_of_plasmon_and_onset": "across c", "lowest_plasmon_eV": 13.0, "interband_onset_eV": null, "reflectance_percent": {"450 nm": 46, "550 nm": 31, "633 nm": 26, "650 nm": 26}, "permittivity_at_633_nm": {"ε1": 7.2, "ε2": 4.2}, "dip_in_reflectance": {"wavelength_nm": 630, "reflectance_percent": 26}, "interband_ε2": {"0.5 eV": 17, "0.75 eV": 11, "1 eV": 9.9, "1.25 eV": 4.2, "1.5 eV": 3.1, "2 eV": 4.0, "3 eV": 23, "5 eV": 9.6}, "colour_CIELAB": {"L*": 63, "a*": 2, "b*": -17, "C*": 17}, "sunlight_absorbed_by_an_opaque_piece_percent": 52, "daylight_through_a_10_nm_film_percent": 51, "width_of_hyperbolic_range_eV": 1.25, "absorption_of_a_small_sphere_in_water_um2_per_um3": {"400 to 700 nm": 8.3, "700 to 1350 nm": 11}, "mean_interband_ε2_from_800_to_2500_nm": 8.4}, "ground_state": {"method": "r²SCAN+rVV10", "program": "dft", "energy_above_hull_meV_per_atom": 5, "magnetic_order": "none"}, "notes_on_the_results": {"notes": ["The free electrons' plasma energy is 3.71 eV (4.5 across c and 0.7 along c). The plasmon is given for light polarised across c, where the crystal conducts best. That polarisation's ε₁ first rises through zero at 1.76 eV, but with an ε₂ of 4.2 that is too damped to count as a plasmon. With such a loss a zero counts only if its width is under a fifth of its energy, and this one's width is 0.44 eV. The lowest zero that is sharp, or has little loss, is the plasmon at 13.00 eV.", "Up to 8 eV, the mean ε₂ of the transitions between bands has a local peak of 23 at 3.0 eV. For light polarised across c, the ε₂ of the transitions between bands is already over 1 at 0.3 eV, the lowest energy that is looked at, so no onset is given. A clear window, in which it stays under 1 just above the plasmon, is looked for only where the plasmon lies under 5 eV.", "At 633 nm, by axis, ε is 3.1 + 4.3i across c and 15 + 3.9i along c. Depending on the polarisation, it reflects 21% across c and 36% along c, a contrast of 15 points.", "Between 0.5 and 5 eV, a small sphere of it in water absorbs with its most prominent peak at 1.59 eV, where its cross-section for each volume is 27 μm² per μm³ and ε is −3.5 + 4.3i for the polarisation that absorbs most. By 5 eV that cross-section has risen further, to 56. The sphere's plasmon needs ε₁ near −3.5 and a small ε₂.", "From 0.3 eV, the lowest energy that is looked at, to 1.55 eV the crystal is hyperbolic: ε₁ is negative for one polarisation and positive for another, and in both larger in size than ε₂. The loss matters least at 0.53 eV, where ε is −105 + 35i across c and 8.9 + 2.9i along c. Its upper end is set by the negative ε₁, and just beyond it ε is −4.2 + 4.2i across c.", "The remaining notes are on the crystal's structure and ground state.", "The crystal lies 5 meV per atom above another structure of this formula, a measured one (COD 7221192) in space group Pnma."]}, "run_times": {"this_property": ["r²SCAN+rVV10 single point with independent-particle optics (8 atoms, 288 k-points, 124 bands, k·p interpolation between the k-points): 2.1 min on 4 vCPUs (Intel Xeon)."]}}